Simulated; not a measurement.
{"formula": "Hf3Zr3MnSn2", "space_group": "P-62m", "property": "electric field gradients and quadrupole couplings", "method": {"name": "r²SCAN", "program": "dft", "known_error": "In our tests on 74 crystals, none a known magnet or with a U, 83 quadrupole couplings lay typically 10% from the measured ones, but small ones can be far off, and in four salts with nearly degenerate d orbitals Fe's Mössbauer splittings were mostly 1.6 to 3 times too large."}, "notes": ["The gradients are for atoms at rest. Vzz is the tensor's principal value of largest size. A coupling is the size of eQVzz/h, for the isotope's tabulated quadrupole moment Q (Stone, IAEA, INDC(NDS)-0833, 2021).", "Spin–orbit coupling is left out, which can move the gradients at and beside Hf and Sn. In our tests it moved some heavy elements' by next to nothing, and Bi's in Bi₂Se₃ by over half.", "The gradients are those of the magnetic state, whose order, uneven filling of the orbitals or slight distortion can give a site a gradient or an asymmetry that the structure's symmetry forbids. Where it makes a site's atoms differ, the largest is given. An NQR line leaves out the hyperfine field of that order, which would split it.", "The remaining notes are on the crystal's structure and ground state.", "r²SCAN can give a metal moments that are too large, or that the real one lacks, and can choose the wrong order."], "caution": "Some of these results are doubtful; see the notes after them.", "structure": {"cell": {"a": 7.899, "c": 3.565}, "sites": [["Hf", "3f", 0.3894, 0, 0], ["Zr", "3g", 0.7533, 0, 0.5], ["Mn", "1a", 0, 0, 0], ["Sn", "2d", "1/3", "2/3", 0.5]], "relaxed_in": "r²SCAN", "starting_structure": "a calculated one from the Open Quantum Materials Database"}, "values": {"sites": {"Hf": {"Vzz_1e21_V_per_m2": 14.6, "asymmetry": 0.04, "isotope": "177Hf", "quadrupole_coupling_size_MHz": 1188, "highest_NQR_line_MHz": 255}, "Zr": {"Vzz_1e21_V_per_m2": -1.9, "asymmetry": 0.72, "isotope": "91Zr", "quadrupole_coupling_size_MHz": 8.1, "highest_NQR_line_MHz": 2.24}, "Mn": {"Vzz_1e21_V_per_m2": 4.92, "asymmetry": 0.0, "Vzz_axis": "along c", "isotope": "55Mn", "quadrupole_coupling_size_MHz": 39.2, "highest_NQR_line_MHz": 11.8}, "Sn": {"Vzz_1e21_V_per_m2": 13.8, "asymmetry": 0.02}}}, "ground_state": {"method": "r²SCAN", "program": "dft", "energy_above_hull_meV_per_atom": 95, "magnetic_order": "antiferromagnetic"}, "notes_on_the_results": {"notes": ["By Löwdin's projections, Mn's d orbitals hold 5.79 electrons, and dxy + dx²−y² − (dxz + dyz)/2 − dz² is −0.11, with z along the axis of Vzz. These counts move charge from anions to cations, so they compare only between sites with like neighbours, and to about 0.03 electron. A positive imbalance makes Vzz more positive, but uneven p orbitals, which aren't counted, often outweigh it.", "At Hf, Zr and Sn, a coarser mesh of k-points may change the gradient by up to a quarter, or by 0.04 × 10²¹ V/m² where it is small.", "The remaining notes are on the crystal's structure and ground state.", "In its magnetic order, a distortion shifts atoms by up to 0.02 Å, which is averaged out in the structure that is given."]}, "run_times": {"this_property": ["r²SCAN single point with electric field gradients, 2 runs (18 atoms, spin-polarised): 2.4 min (240 k-points) and 4.2 min (504 k-points) on 16 vCPUs (Intel Xeon).", "r²SCAN single point (18 atoms, 336 k-points, spin-polarised): 4.9 min on 16 vCPUs (Intel Xeon).", "Together these used 3.0 vCPU-hours."]}}